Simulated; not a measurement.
{"property": "binding of a point defect to a dislocation", "host": "AlAs", "host_structure": "zinc-blende", "dislocation": "90° Shockley partial", "burgers_vector": "1/6⟨112⟩, 2.32 Å long", "line": "⟨110⟩", "glide_plane": "{111}", "core": "Al core", "form": "glide set, with the double-period reconstruction", "defect": "Mg in place of Al", "series": ["Substitutes for Al, and its vacancy, at the 90° Shockley partial (Al core; double period) in AlAs, by defect", "Mg in place of Al at the dislocations of AlAs, by dislocation"], "definition": "The defect's energy in the perfect crystal less that at its best place found at the core, each over the same cell without it, so that a positive value means attraction. The defect is defined by the atoms added and removed, and may take any shape. The main value has the Fermi level at the middle of each method's own gap, and on each side the charge that HSE06 makes stable there, among those found. The cores' own bands keep their filling.", "cell": "A periodic cell of 576 atoms, 16.1 Å long along the line, has two straight dislocations of opposite sign, joined by a ribbon of intrinsic stacking fault. Each lies 20 Å from the nearest other, and the cell was strained to cancel its mean stress, except along the line. The two cores are chemically unlike, and can carry opposite charges, which shifts each one's electrostatic potential. One dislocation takes the defect.", "method": "Plane-wave PAW DFT in our DFT code, at 0 K, with no vibrations or spin–orbit coupling. Every run has a cutoff of 330 eV (the middle of its fade, and below the program's default for many elements), with our DFT code's larger frozen core for As, and Gaussian smearing of 0.01 eV. r²SCAN relaxed the structures, at its own lattice. The values in HSE06 and a dielectric-dependent r²SCAN hybrid (12.1% exact exchange, which is 1/ε∞ in r²SCAN) are single points on those. Each supercell's energy follows our DFT code's search for lower electronic states, magnetic ones included. The reference is a perfect supercell of 576 atoms with the same length along the line. Forces are under 0.02 eV/Å, at the k-point (¼, ¼, ¼). Charged cells have Kumagai and Oba's correction, with r²SCAN's static permittivity (a mean of 10.3), and the two cells are aligned by the potential at the atoms farthest from the cores. A charge counts only where our own test finds its carriers bound to the defect, and not spread through the cell or along a core. A carrier that only a hybrid's own relaxation would trap is missed.", "search": "At the core the learned potential PET-MAD made 64 relaxations, from unlike sites and from random leaps. At each charge of the main search another learned potential relaxed 44 starts. DFT relaxed 28 structures: the lowest of those and some sites picked for their strain or bonding, and at other charges its own lowest and some with a bond opened. The perfect crystal was searched likewise, with 4 in DFT.", "known_errors": "This kind of calculation missed its small check against measurements. In Si, r²SCAN binds neutral O 44% and neutral B 90% more strongly than measured, and neutral Au 53% more weakly, though measurements average over sites. A weaker check of sites, mostly against images of nitride alloys, passed with 9 of 10: in eight cases in GaN, AlN and diamond (four from one experiment) r²SCAN puts the solute on the observed side of the core, as its size alone would, and in GaN it picks the dislocation that gathers more Al, but not the one that gathers more Mg. Binding energies in other hosts, and the charge levels, are unchecked. In 15 repeats, a cell with 1.8 times the atoms changed r²SCAN's binding by 0.025 eV (3%) on average, and by up to 0.08 eV (20%) for a charged dopant in GaAs. In 5, a longer line changed it by 0.016 eV (1%) on average. In 29 random cases, two searches from different seeds, one twice as wide and neither with exchanges of atoms, gave main values within 0.05 eV in 25. For a vacancy and an interstitial in SiC they differed by 0.6 and 0.7 eV (19 and 66%). In 6 cases the energy at some charge differed by over 0.1 eV, so the other charges and the levels are less sure. On 67 bindings in 14 semiconductors, r²SCAN in VASP differed by 0.024 eV (2%) on average, and at most by 0.18 eV (43%), for Cu in InP. That leaves out five in which VASP ended in another spin state, and those in which it gave no value. In 58 tests of r²SCAN, PBEsol and RPBE on small cells, these settings gave forces within 0.5% of those at 600 eV with the default cores.", "doubts": ["A charged defect's binding here includes the electrostatic potential of a charged line, which depends on the distance to the other core, and in a real crystal on its screening."], "charge": {"at_the_core": 1, "in_the_perfect_crystal": -1}, "binding_energy_eV": {"r²SCAN": 0.64, "HSE06": 0.82, "dielectric-dependent r²SCAN hybrid": 0.74}, "agreement": "All find attraction. They span 0.18 eV, or 25% of their mean size.", "by_charge": {"+3": {"r²SCAN at the core": "3 As at 2.49–2.55 Å, 0.0 μB, but not stable while the clean core is neutral, so the core itself may hold these carriers", "r²SCAN in the perfect crystal": "not calculated"}, "+2": {"r²SCAN at the core": "3 As at 2.53–2.60 Å, 1.0 μB, but not stable while the clean core is neutral, so the core itself may hold these carriers", "r²SCAN in the perfect crystal": "not calculated"}, "+1": {"r²SCAN at the core": "3 As at 2.53–2.59 Å, 0.0 μB", "r²SCAN in the perfect crystal": "leaves holes in a band"}, "0": {"r²SCAN at the core": "4 As at 2.60–2.62 Å, 1.0 μB", "r²SCAN in the perfect crystal": "leaves holes in a band"}, "−1": {"r²SCAN at the core": "4 As at 2.58–2.63 Å, 0.0 μB", "r²SCAN in the perfect crystal": "4 As at 2.55–2.56 Å, 0.0 μB", "binding_eV": {"r²SCAN": 0.13, "HSE06": 0.14}}}, "charge_levels": {"about": "Transitions between the charges that count, in eV above the perfect crystal's valence edge, so with no shallow, hydrogen-like ones. HSE06 has only the charges that r²SCAN makes stable in or near its gap, at the core or in the crystal. The core's are given only within the window in which the clean core stays neutral, as judged by the clean array's bands and by opening a bond to trap two carriers. Here it's narrowed by a deeper trap, which separate runs found by relaxing a guest's charged form without the guest.", "r²SCAN": {"crystal's_gap": 1.81, "in_the_perfect_crystal": "none found", "window": [0.81, 1.29], "at_the_core": {"+1/−1": 1.16}, "binding_eV_with_the_Fermi_level_at_the_window's_ends": [0.83, 0.13]}, "HSE06": {"crystal's_gap": 2.09, "in_the_perfect_crystal": "none found", "window": [0.97, 1.68], "at_the_core": {"+1/−1": 1.39}, "binding_eV_with_the_Fermi_level_at_the_window's_ends": [0.97, 0.14]}}, "by_place": {"about": "r²SCAN's binding at each unlike place that it relaxed, with the charge −1 there and in the perfect crystal. It leaves out 4 where the defect didn't hold that charge or the other dislocation changed, which may be lower.", "columns": ["x from the core's middle (Å)", "y", "the clean site's volume (% over the crystal's)", "nearest atoms", "binding (eV)"], "rows": [[-0.2, -2.8, 6.4, "4 As at 2.58–2.63 Å", 0.13], [-3.7, -2.8, 3.2, "4 As at 2.57–2.61 Å", 0.06], [9.2, -9.4, 0.0, "4 As at 2.55–2.56 Å", -0.01, "between the dislocations"], [-1.3, 3.8, -5.0, "4 As at 2.54–2.55 Å", -0.49]]}, "structures_in_r²SCAN": {"about": "Of the main states. Atoms are given in Å from the guest, with z along the line, and at the core y normal to {111}. The crystal's nearest neighbours are 2.46 Å apart. A Löwdin charge depends on its basis, and suits only a comparison of the two places.", "clean_core": {"period_ang": 8.03, "in_8.03_ang_of_line": {"rings_of_3_4_5_or_7_atoms": {"5": 4, "7": 8}, "atoms_without_their_four_usual_neighbours": {"Al bonded to 1 Al and 3 As": 4}}, "shortest_and_longest_bonds_ang": {"Al–As": [2.4, 2.6], "Al–Al": [2.57, 2.58]}, "least_and_greatest_bond_angle_deg": [92, 136]}, "at_the_core": {"ang_from_the_core's_middle": 2.9, "side": "the extra half-plane's (compressed)", "clean_site's_Voronoi_volume_percent_over_the_crystal's": 5.0, "clean_site's_neighbours": {"Al": 1, "As": 3}, "electron's_potential_energy_at_the_clean_site_over_the_far_atoms'_eV": 1.01, "nearest_atoms": "3 As at 2.53–2.59 Å", "ang_off_its_site": 0.41, "host_atoms_that_moved_over_0.3_bonds": 1, "Lowdin_charge_e": 1.44, "moment_added_to_the_cell_muB": 0.0, "charge_correction_eV": 0.07, "atoms": ["Mg 0.00 0.00 0.00", "As -1.30 -0.93 -1.97", "As -0.59 2.49 0.05", "As -1.26 -0.89 2.08", "As 3.15 -0.79 -0.18", "Al 2.77 0.17 2.01", "Al 1.64 3.33 0.00", "Al -0.93 -3.33 -1.95", "Al -0.91 -3.32 2.10", "Al -0.36 -0.11 -4.01", "As 0.41 -4.03 0.08", "Al -3.62 -0.08 -1.94", "Al -3.59 -0.08 2.06", "Al -0.33 -0.05 4.13", "Al -1.70 3.25 -1.96", "Al -1.70 3.26 2.06", "As 2.74 2.51 -2.03", "Al 3.35 0.21 -2.64", "As 2.76 2.56 2.06", "Al 2.84 -3.27 0.03"]}, "in_the_perfect_crystal": {"nearest_atoms": "4 As at 2.55–2.56 Å", "ang_off_its_site": 0.0, "host_atoms_that_moved_over_0.3_bonds": 0, "Lowdin_charge_e": 1.44, "moment_added_to_the_cell_muB": 0.0, "charge_correction_eV": 0.07, "atoms": ["Mg 0.00 0.00 0.00", "As 1.21 -0.86 -2.08", "As 1.21 -0.86 2.08", "As 0.00 2.56 0.00", "As -2.41 -0.85 0.00", "Al 0.03 -0.02 4.02", "Al 0.03 -0.02 -4.02", "Al -1.15 3.30 1.99", "Al 2.30 3.30 0.00", "Al -3.50 -0.02 1.99", "Al -1.15 3.30 -1.99", "Al -3.50 -0.02 -1.99", "Al -2.35 -3.27 0.00", "Al 3.48 -0.02 -2.03", "Al 3.48 -0.02 2.03", "Al 1.18 -3.27 -2.03", "Al 1.18 -3.27 2.03"]}}, "run_times": ["r²SCAN relaxation of the host alone in the dipole's cell, with a search for lower electronic states, in our DFT code (576 atoms): 30 s on one H100.", "a search of a defect's sites and shapes, with the learned potential PET-MAD, 2 runs (576 atoms): 153 to 179 s each on 16 vCPUs (Intel Xeon).", "r²SCAN relaxation of the defect in the dipole's cell, with a search for lower electronic states, in our DFT code, 28 runs (576 atoms): 29 to 87 s each on one H100.", "relaxations with a learned potential, and not DFT, 8 runs (576 atoms): 4 to 12 s each on one shared H100.", "r²SCAN relaxation of the host after the guest has left, in the dipole's cell, with a search for lower electronic states, in our DFT code, 3 runs (576 atoms): 42 to 46 s each on one H100.", "HSE06 single point of the defect in the dipole's cell, with a search for lower electronic states, in our DFT code, 4 runs (576 atoms): 53 to 56 s each on one H100.", "HSE06 single point of the host alone in the dipole's cell, with a search for lower electronic states, in our DFT code (576 atoms): 49 s on one H100.", "r²SCAN relaxation of carriers that the clean core traps, in the dipole's cell, with a search for lower electronic states, in our DFT code, 2 runs (576 atoms): 29 to 52 s each on one H100.", "HSE06 single point of carriers that the clean core traps, in the dipole's cell, with a search for lower electronic states, in our DFT code (576 atoms): 49 s on one H100.", "dielectric-dependent r²SCAN hybrid single point of the defect in the dipole's cell, with a search for lower electronic states, in our DFT code (576 atoms): 76 s on one H100.", "dielectric-dependent r²SCAN hybrid single point of the host alone in the dipole's cell, with a search for lower electronic states, in our DFT code (576 atoms): 77 s on one H100.", "r²SCAN relaxation of the host alone in the perfect supercell, with a search for lower electronic states, in our DFT code (576 atoms): 24 s on one H100.", "r²SCAN relaxation of the defect in the perfect supercell, with a search for lower electronic states, in our DFT code, 4 runs (576 atoms): 29 to 66 s each on one H100.", "HSE06 single point of the defect in the perfect supercell, with a search for lower electronic states, in our DFT code (576 atoms): 53 s on one H100.", "HSE06 single point of the host alone in the perfect supercell, with a search for lower electronic states, in our DFT code (576 atoms): 50 s on one H100.", "dielectric-dependent r²SCAN hybrid single point of the defect in the perfect supercell, with a search for lower electronic states, in our DFT code (576 atoms): 71 s on one H100.", "dielectric-dependent r²SCAN hybrid single point of the host alone in the perfect supercell, with a search for lower electronic states, in our DFT code (576 atoms): 72 s on one H100."]}